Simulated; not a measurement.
{"formula": "SrIrO3", "space_group": "C2/c", "property": "shifts of the vibrations at Γ with pressure", "method": {"name": "harmonic modes at Γ, from force constants by displacements in r²SCAN, in cells with 2% less and more volume, with the shape and atoms relaxed, in the same magnetic order", "program": "The DFT code, with our own scripts for the modes and their slopes", "known_error": "In our only test on a metal, Sb, the slope was nearly twice the measured one, while in 14 insulators without moments, half of 62 measured slopes, all under 10 cm⁻¹ per GPa, were met within 0.4."}, "notes": ["A Grüneisen parameter is −d ln ν/d ln V, and a slope is that times the frequency over the bulk modulus, both at zero pressure and 0 K.", "Under 50 cm⁻¹ neither a Grüneisen parameter nor a slope counts as a value, since a small error in the forces can change them much.", "In our tests, two codes' Grüneisen parameters differed by up to 0.15 for lines above 170 cm⁻¹, and mostly by up to 0.4 for those from 90 to 150, and none under 90 was compared. For a line near 90 cm⁻¹ that pressure softens fast, they were −5.9 and −4.4.", "In our tests on 20 non-magnetic metals in r²SCAN, 1.5 times the k-points along each axis changed the highest line's Grüneisen parameter by 3% or less in 18, and by 10 and 14% in the other two.", "The cell's angles change too, so the axes' changes needn't add up to the volume's.", "The k-points can move a metal's low modes far: in our tests a denser mesh raised one by half in one metal, and made a large imaginary one real in another.", "Wavevectors q are in the reciprocal axes of the conventional cell.", "The values leave out spin–orbit coupling.", "The remaining notes are on the crystal's structure and ground state.", "A real form can lie above another if it is made at high pressure or temperature. DFT can also misrank two forms, as r²SCAN puts rutile above anatase, and hcp Co above bcc.", "Without a U, r²SCAN can turn an insulating oxide or halide with moments into a metal.", "r²SCAN can give a metal moments that are too large, or that the real one lacks, and can choose the wrong order."], "caution": "Some of these results are doubtful; see the notes after them.", "structure": {"cell": {"a": 5.612, "b": 9.569, "c": 14.219, "beta": 93.4}, "sites": [["Sr", "4e", 0, 0.0079, 0.25], ["Sr", "8f", 0.0156, 0.3337, 0.6003], ["Ir", "4a", 0, 0, 0], ["Ir", "8f", 0.021, 0.336, 0.1538], ["O", "4e", 0, 0.4953, 0.25], ["O", "8f", 0.0773, 0.1491, 0.094], ["O", "8f", 0.1738, 0.0939, 0.8999], ["O", "8f", 0.1972, 0.403, 0.455], ["O", "8f", 0.231, 0.2644, 0.2646]], "relaxed_in": "r²SCAN", "starting_structure": "a calculated one from the Materials Project"}, "values": {"highest_mode_slope_cm-1_per_GPa": 6.2, "highest_mode_gruneisen_parameter": 1.32, "least_gruneisen_parameter_of_modes_from_50_cm-1": null, "modes": [{"frequency_cm-1": 12, "symmetry": "Au", "allowed_in": "infrared", "gruneisen_parameter": null, "slope_cm-1_per_GPa": null, "kinetic_energy_and_motion": "O 75%, Ir 18%"}, {"frequency_cm-1": 44, "symmetry": "Bu", "allowed_in": "infrared", "gruneisen_parameter": null, "slope_cm-1_per_GPa": null, "kinetic_energy_and_motion": "O 70%, Ir 28%"}, {"frequency_cm-1": 45, "symmetry": "Ag", "allowed_in": "Raman", "gruneisen_parameter": null, "slope_cm-1_per_GPa": null, "kinetic_energy_and_motion": "Sr 57%, O 24%, Ir 19%"}, {"frequency_cm-1": 51, "symmetry": "Bg", "allowed_in": "Raman", "gruneisen_parameter": null, "slope_cm-1_per_GPa": null, "kinetic_energy_and_motion": "Sr 56%, O 27%, Ir 17%"}, {"frequency_cm-1": 53, "symmetry": "Au", "allowed_in": "infrared", "gruneisen_parameter": null, "slope_cm-1_per_GPa": null, "kinetic_energy_and_motion": "Ir 51%, Sr 31%, O 18%"}, {"frequency_cm-1": 70, "symmetry": "Bu", "allowed_in": "infrared", "gruneisen_parameter": null, "slope_cm-1_per_GPa": null, "kinetic_energy_and_motion": "Sr 36%, Ir 32%, O 32%"}, {"frequency_cm-1": 81, "symmetry": "Bg", "allowed_in": "Raman", "gruneisen_parameter": null, "slope_cm-1_per_GPa": null, "kinetic_energy_and_motion": "Sr 45%, Ir 34%, O 21%"}, {"frequency_cm-1": 96, "symmetry": "Au", "allowed_in": "infrared", "gruneisen_parameter": null, "slope_cm-1_per_GPa": null, "kinetic_energy_and_motion": "Ir 64%, O 30%"}, {"frequency_cm-1": 97, "symmetry": "Bu", "allowed_in": "infrared", "gruneisen_parameter": 4.2, "slope_cm-1_per_GPa": 2.9, "kinetic_energy_and_motion": "Sr 89%"}, {"frequency_cm-1": 102, "symmetry": "Ag", "allowed_in": "Raman", "gruneisen_parameter": null, "slope_cm-1_per_GPa": null, "kinetic_energy_and_motion": "Ir 45%, O 31%, Sr 25%"}, {"frequency_cm-1": 104, "symmetry": "Bg", "allowed_in": "Raman", "gruneisen_parameter": null, "slope_cm-1_per_GPa": null, "kinetic_energy_and_motion": "O 52%, Sr 24%, Ir 23%"}, {"frequency_cm-1": 105, "symmetry": "Bg", "allowed_in": "Raman", "gruneisen_parameter": null, "slope_cm-1_per_GPa": null, "kinetic_energy_and_motion": "Sr 56%, Ir 30%"}, {"frequency_cm-1": 108, "symmetry": "Ag", "allowed_in": "Raman", "gruneisen_parameter": null, "slope_cm-1_per_GPa": null, "kinetic_energy_and_motion": "Sr 58%, Ir 29%"}, {"frequency_cm-1": 111, "symmetry": "Bu", "allowed_in": "infrared", "gruneisen_parameter": null, "slope_cm-1_per_GPa": null, "kinetic_energy_and_motion": "Sr 68%, Ir 23%"}, {"frequency_cm-1": 113, "symmetry": "Bg", "allowed_in": "Raman", "gruneisen_parameter": 3.8, "slope_cm-1_per_GPa": 3.1, "kinetic_energy_and_motion": "Sr 47%, Ir 39%"}, {"frequency_cm-1": 118, "symmetry": "Au", "allowed_in": "infrared", "gruneisen_parameter": null, "slope_cm-1_per_GPa": null, "kinetic_energy_and_motion": "Sr 84%"}, {"frequency_cm-1": 120, "symmetry": "Ag", "allowed_in": "Raman", "gruneisen_parameter": null, "slope_cm-1_per_GPa": null, "kinetic_energy_and_motion": "Sr 56%, O 36%"}, {"frequency_cm-1": 125, "symmetry": "Au", "allowed_in": "infrared", "gruneisen_parameter": null, "slope_cm-1_per_GPa": null, "kinetic_energy_and_motion": "Sr 86%"}, {"frequency_cm-1": 126, "symmetry": "Bg", "allowed_in": "Raman", "gruneisen_parameter": 1.9, "slope_cm-1_per_GPa": 1.7, "kinetic_energy_and_motion": "Sr 54%, Ir 34%"}, {"frequency_cm-1": 131, "symmetry": "Ag", "allowed_in": "Raman", "gruneisen_parameter": null, "slope_cm-1_per_GPa": null, "kinetic_energy_and_motion": "Sr 49%, Ir 40%"}, {"frequency_cm-1": 132, "symmetry": "Au", "allowed_in": "infrared", "gruneisen_parameter": null, "slope_cm-1_per_GPa": null, "kinetic_energy_and_motion": "Sr 71%, Ir 21%"}, {"frequency_cm-1": 140, "symmetry": "Bu", "allowed_in": "infrared", "gruneisen_parameter": null, "slope_cm-1_per_GPa": null, "kinetic_energy_and_motion": "Sr 65%, Ir 27%"}, {"frequency_cm-1": 142, "symmetry": "Bg", "allowed_in": "Raman", "gruneisen_parameter": null, "slope_cm-1_per_GPa": null, "kinetic_energy_and_motion": "Sr 63%, O 19%, Ir 18%"}, {"frequency_cm-1": 145, "symmetry": "Bu", "allowed_in": "infrared", "gruneisen_parameter": null, "slope_cm-1_per_GPa": null, "kinetic_energy_and_motion": "Sr 59%, Ir 32%"}, {"frequency_cm-1": 147, "symmetry": "Bu", "allowed_in": "infrared", "gruneisen_parameter": 2.6, "slope_cm-1_per_GPa": 2.7, "kinetic_energy_and_motion": "Sr 64%, Ir 25%"}, {"frequency_cm-1": 150, "symmetry": "Ag", "allowed_in": "Raman", "gruneisen_parameter": null, "slope_cm-1_per_GPa": null, "kinetic_energy_and_motion": "Sr 49%, O 46%"}, {"frequency_cm-1": 160, "symmetry": "Au", "allowed_in": "infrared", "gruneisen_parameter": null, "slope_cm-1_per_GPa": null, "kinetic_energy_and_motion": "Sr 65%, Ir 30%"}, {"frequency_cm-1": 163, "symmetry": "Ag", "allowed_in": "Raman", "gruneisen_parameter": null, "slope_cm-1_per_GPa": null, "kinetic_energy_and_motion": "Sr 43%, Ir 40%, O 18%"}, {"frequency_cm-1": 166, "symmetry": "Bg", "allowed_in": "Raman", "gruneisen_parameter": 0.8, "slope_cm-1_per_GPa": 0.9, "kinetic_energy_and_motion": "Sr 71%, Ir 21%"}, {"frequency_cm-1": 169, "symmetry": "Au", "allowed_in": "infrared", "gruneisen_parameter": null, "slope_cm-1_per_GPa": null, "kinetic_energy_and_motion": "Ir 78%, O 20%"}, {"frequency_cm-1": 170, "symmetry": "Bg", "allowed_in": "Raman", "gruneisen_parameter": null, "slope_cm-1_per_GPa": null, "kinetic_energy_and_motion": "O 46%, Sr 34%, Ir 20%"}, {"frequency_cm-1": 181, "symmetry": "Ag", "allowed_in": "Raman", "gruneisen_parameter": null, "slope_cm-1_per_GPa": null, "kinetic_energy_and_motion": "Ir 52%, Sr 33%"}, {"frequency_cm-1": 182, "symmetry": "Bu", "allowed_in": "infrared", "gruneisen_parameter": 0.98, "slope_cm-1_per_GPa": 1.3, "kinetic_energy_and_motion": "Ir 50%, O 31%, Sr 18%"}, {"frequency_cm-1": 183, "symmetry": "Au", "allowed_in": "infrared", "gruneisen_parameter": null, "slope_cm-1_per_GPa": null, "kinetic_energy_and_motion": "Ir 70%, O 22%"}, {"frequency_cm-1": 191, "symmetry": "Bg", "allowed_in": "Raman", "gruneisen_parameter": 1.37, "slope_cm-1_per_GPa": 1.9, "kinetic_energy_and_motion": "Sr 39%, O 34%, Ir 27%"}, {"frequency_cm-1": 192, "symmetry": "Bu", "allowed_in": "infrared", "gruneisen_parameter": 1.4, "slope_cm-1_per_GPa": 1.9, "kinetic_energy_and_motion": "Ir 84%"}, {"frequency_cm-1": 196, "symmetry": "Ag", "allowed_in": "Raman", "gruneisen_parameter": null, "slope_cm-1_per_GPa": null, "kinetic_energy_and_motion": "O 56%, Sr 26%, Ir 18%"}, {"frequency_cm-1": 202, "symmetry": "Au", "allowed_in": "infrared", "gruneisen_parameter": 0.78, "slope_cm-1_per_GPa": 1.1, "kinetic_energy_and_motion": "Ir 90%"}, {"frequency_cm-1": 204, "symmetry": "Bu", "allowed_in": "infrared", "gruneisen_parameter": 1.71, "slope_cm-1_per_GPa": 2.5, "kinetic_energy_and_motion": "Ir 68%, Sr 21%"}, {"frequency_cm-1": 216, "symmetry": "Bu", "allowed_in": "infrared", "gruneisen_parameter": null, "slope_cm-1_per_GPa": null, "kinetic_energy_and_motion": "O 66%, Ir 31%"}, {"frequency_cm-1": 232, "symmetry": "Bg", "allowed_in": "Raman", "gruneisen_parameter": null, "slope_cm-1_per_GPa": null, "kinetic_energy_and_motion": "O 98%"}, {"frequency_cm-1": 256, "symmetry": "Au", "allowed_in": "infrared", "gruneisen_parameter": null, "slope_cm-1_per_GPa": null, "kinetic_energy_and_motion": "O 83%"}, {"frequency_cm-1": 261, "symmetry": "Bu", "allowed_in": "infrared", "gruneisen_parameter": null, "slope_cm-1_per_GPa": null, "kinetic_energy_and_motion": "O 88%"}, {"frequency_cm-1": 286, "symmetry": "Ag", "allowed_in": "Raman", "gruneisen_parameter": null, "slope_cm-1_per_GPa": null, "kinetic_energy_and_motion": "O 99%"}, {"frequency_cm-1": 289, "symmetry": "Au", "allowed_in": "infrared", "gruneisen_parameter": null, "slope_cm-1_per_GPa": null, "kinetic_energy_and_motion": "O 87%"}, {"frequency_cm-1": 293, "symmetry": "Bu", "allowed_in": "infrared", "gruneisen_parameter": null, "slope_cm-1_per_GPa": null, "kinetic_energy_and_motion": "O 90%"}, {"frequency_cm-1": 300, "symmetry": "Bg", "allowed_in": "Raman", "gruneisen_parameter": 2.51, "slope_cm-1_per_GPa": 5.4, "kinetic_energy_and_motion": "O 99%"}, {"frequency_cm-1": 313, "symmetry": "Bg", "allowed_in": "Raman", "gruneisen_parameter": 0.81, "slope_cm-1_per_GPa": 1.8, "kinetic_energy_and_motion": "O 96%"}, {"frequency_cm-1": 335, "symmetry": "Au", "allowed_in": "infrared", "gruneisen_parameter": null, "slope_cm-1_per_GPa": null, "kinetic_energy_and_motion": "O 89%"}, {"frequency_cm-1": 336, "symmetry": "Ag", "allowed_in": "Raman", "gruneisen_parameter": null, "slope_cm-1_per_GPa": null, "kinetic_energy_and_motion": "O 92%"}, {"frequency_cm-1": 344, "symmetry": "Bu", "allowed_in": "infrared", "gruneisen_parameter": null, "slope_cm-1_per_GPa": null, "kinetic_energy_and_motion": "O 92%"}, {"frequency_cm-1": 347, "symmetry": "Ag", "allowed_in": "Raman", "gruneisen_parameter": null, "slope_cm-1_per_GPa": null, "kinetic_energy_and_motion": "O 89%"}, {"frequency_cm-1": 351, "symmetry": "Bg", "allowed_in": "Raman", "gruneisen_parameter": null, "slope_cm-1_per_GPa": null, "kinetic_energy_and_motion": "O 96%"}, {"frequency_cm-1": 352, "symmetry": "Bu", "allowed_in": "infrared", "gruneisen_parameter": null, "slope_cm-1_per_GPa": null, "kinetic_energy_and_motion": "O 93%"}, {"frequency_cm-1": 357, "symmetry": "Bu", "allowed_in": "infrared", "gruneisen_parameter": null, "slope_cm-1_per_GPa": null, "kinetic_energy_and_motion": "O 92%"}, {"frequency_cm-1": 360, "symmetry": "Bg", "allowed_in": "Raman", "gruneisen_parameter": null, "slope_cm-1_per_GPa": null, "kinetic_energy_and_motion": "O 93%"}, {"frequency_cm-1": 362, "symmetry": "Au", "allowed_in": "infrared", "gruneisen_parameter": null, "slope_cm-1_per_GPa": null, "kinetic_energy_and_motion": "O 97%"}, {"frequency_cm-1": 364, "symmetry": "Ag", "allowed_in": "Raman", "gruneisen_parameter": null, "slope_cm-1_per_GPa": null, "kinetic_energy_and_motion": "O 95%"}, {"frequency_cm-1": 382, "symmetry": "Au", "allowed_in": "infrared", "gruneisen_parameter": 0.38, "slope_cm-1_per_GPa": 1.0, "kinetic_energy_and_motion": "O 80%, Ir 18%"}, {"frequency_cm-1": 399, "symmetry": "Bg", "allowed_in": "Raman", "gruneisen_parameter": 0.74, "slope_cm-1_per_GPa": 2.1, "kinetic_energy_and_motion": "O 97%"}, {"frequency_cm-1": 404, "symmetry": "Ag", "allowed_in": "Raman", "gruneisen_parameter": 0.48, "slope_cm-1_per_GPa": 1.4, "kinetic_energy_and_motion": "O 96%"}, {"frequency_cm-1": 406, "symmetry": "Bu", "allowed_in": "infrared", "gruneisen_parameter": 0.22, "slope_cm-1_per_GPa": 0.7, "kinetic_energy_and_motion": "O 93%; stretches Ir–O"}, {"frequency_cm-1": 410, "symmetry": "Bg", "allowed_in": "Raman", "gruneisen_parameter": 0.7, "slope_cm-1_per_GPa": 2.1, "kinetic_energy_and_motion": "O 93%; stretches Ir–O"}, {"frequency_cm-1": 423, "symmetry": "Au", "allowed_in": "infrared", "gruneisen_parameter": null, "slope_cm-1_per_GPa": null, "kinetic_energy_and_motion": "O 93%"}, {"frequency_cm-1": 431, "symmetry": "Bu", "allowed_in": "infrared", "gruneisen_parameter": null, "slope_cm-1_per_GPa": null, "kinetic_energy_and_motion": "O 91%"}, {"frequency_cm-1": 488, "symmetry": "Ag", "allowed_in": "Raman", "gruneisen_parameter": 1.31, "slope_cm-1_per_GPa": 4.6, "kinetic_energy_and_motion": "O 96%; stretches Ir–O"}, {"frequency_cm-1": 490, "symmetry": "Au", "allowed_in": "infrared", "gruneisen_parameter": 1.14, "slope_cm-1_per_GPa": 4.0, "kinetic_energy_and_motion": "O 93%; stretches Ir–O"}, {"frequency_cm-1": 499, "symmetry": "Au", "allowed_in": "infrared", "gruneisen_parameter": null, "slope_cm-1_per_GPa": null, "kinetic_energy_and_motion": "O 94%; stretches Ir–O"}, {"frequency_cm-1": 503, "symmetry": "Bu", "allowed_in": "infrared", "gruneisen_parameter": null, "slope_cm-1_per_GPa": null, "kinetic_energy_and_motion": "O 90%; stretches Ir–O"}, {"frequency_cm-1": 505, "symmetry": "Ag", "allowed_in": "Raman", "gruneisen_parameter": null, "slope_cm-1_per_GPa": null, "kinetic_energy_and_motion": "O 95%; stretches Ir–O"}, {"frequency_cm-1": 506, "symmetry": "Bg", "allowed_in": "Raman", "gruneisen_parameter": null, "slope_cm-1_per_GPa": null, "kinetic_energy_and_motion": "O 90%; stretches Ir–O"}, {"frequency_cm-1": 535, "symmetry": "Bu", "allowed_in": "infrared", "gruneisen_parameter": 1.58, "slope_cm-1_per_GPa": 6.1, "kinetic_energy_and_motion": "O 94%; stretches Ir–O"}, {"frequency_cm-1": 542, "symmetry": "Bg", "allowed_in": "Raman", "gruneisen_parameter": null, "slope_cm-1_per_GPa": null, "kinetic_energy_and_motion": "O 94%; stretches Ir–O"}, {"frequency_cm-1": 566, "symmetry": "Au", "allowed_in": "infrared", "gruneisen_parameter": null, "slope_cm-1_per_GPa": null, "kinetic_energy_and_motion": "O 90%; stretches Ir–O"}, {"frequency_cm-1": 584, "symmetry": "Ag", "allowed_in": "Raman", "gruneisen_parameter": null, "slope_cm-1_per_GPa": null, "kinetic_energy_and_motion": "O 92%; stretches Ir–O"}, {"frequency_cm-1": 591, "symmetry": "Bu", "allowed_in": "infrared", "gruneisen_parameter": 1.9, "slope_cm-1_per_GPa": 8.1, "kinetic_energy_and_motion": "O 95%; stretches Ir–O"}, {"frequency_cm-1": 591, "symmetry": "Bg", "allowed_in": "Raman", "gruneisen_parameter": 2.69, "slope_cm-1_per_GPa": 11.4, "kinetic_energy_and_motion": "O 98%; stretches Ir–O"}, {"frequency_cm-1": 595, "symmetry": "Ag", "allowed_in": "Raman", "gruneisen_parameter": null, "slope_cm-1_per_GPa": null, "kinetic_energy_and_motion": "O 98%; stretches Ir–O"}, {"frequency_cm-1": 603, "symmetry": "Au", "allowed_in": "infrared", "gruneisen_parameter": 2.61, "slope_cm-1_per_GPa": 11.3, "kinetic_energy_and_motion": "O 96%; stretches Ir–O"}, {"frequency_cm-1": 606, "symmetry": "Bu", "allowed_in": "infrared", "gruneisen_parameter": 2.25, "slope_cm-1_per_GPa": 9.8, "kinetic_energy_and_motion": "O 97%; stretches Ir–O"}, {"frequency_cm-1": 612, "symmetry": "Au", "allowed_in": "infrared", "gruneisen_parameter": null, "slope_cm-1_per_GPa": null, "kinetic_energy_and_motion": "O 97%; stretches Ir–O"}, {"frequency_cm-1": 627, "symmetry": "Bu", "allowed_in": "infrared", "gruneisen_parameter": 1.74, "slope_cm-1_per_GPa": 7.8, "kinetic_energy_and_motion": "O 97%; stretches Ir–O"}, {"frequency_cm-1": 628, "symmetry": "Bg", "allowed_in": "Raman", "gruneisen_parameter": 2.02, "slope_cm-1_per_GPa": 9.1, "kinetic_energy_and_motion": "O 99%; stretches Ir–O"}, {"frequency_cm-1": 635, "symmetry": "Au", "allowed_in": "infrared", "gruneisen_parameter": 1.36, "slope_cm-1_per_GPa": 6.2, "kinetic_energy_and_motion": "O 97%; stretches Ir–O"}, {"frequency_cm-1": 636, "symmetry": "Ag", "allowed_in": "Raman", "gruneisen_parameter": 2.19, "slope_cm-1_per_GPa": 10.0, "kinetic_energy_and_motion": "O 99%; stretches Ir–O"}, {"frequency_cm-1": 645, "symmetry": "Bg", "allowed_in": "Raman", "gruneisen_parameter": 1.51, "slope_cm-1_per_GPa": 7.0, "kinetic_energy_and_motion": "O 99%; stretches Ir–O"}, {"frequency_cm-1": 650, "symmetry": "Ag", "allowed_in": "Raman", "gruneisen_parameter": 1.32, "slope_cm-1_per_GPa": 6.2, "kinetic_energy_and_motion": "O 99%; stretches Ir–O"}], "bulk_modulus_GPa": 139, "percent_change_of_axes_for_1_percent_of_volume": {"a": 0.46, "b": 0.13, "c": 0.4}}, "measured": ["Measured on SrIrO3 (Pnma): bulk modulus 187.1 GPa."], "ground_state": {"method": "r²SCAN", "program": "dft", "energy_above_hull_meV_per_atom": 36, "magnetic_order": "ferromagnetic"}, "notes_on_the_results": {"notes": ["In frozen waves, with the same functional and other k-points, the mode nearest to the one at 12 cm⁻¹ lies at 46, so that frequency is doubtful.", "The lines at 12, 44, 45, 51, 53, 70, 81, 96, 102, 104, 105, 108, 111, 118, 120, 125, 131, 132, 140, 142, 145, 150, 160, 163, 169, 170, 181, 183, 196, 216, 232, 256, 261, 286, 289, 293, 335, 336, 344, 347, 351, 352, 357, 360, 362, 364, 423, 431, 499, 503, 505, 506, 542, 566, 584, 595 and 612 cm⁻¹ move too unevenly on the two sides to have a single slope. Squeezing and stretching give Grüneisen parameters of 4007.18 and −716.99 at 12 cm⁻¹; 92.17 and −4.99 at 44 cm⁻¹; 8.28 and −3.43 at 45 cm⁻¹; 16.75 and 3.02 at 51 cm⁻¹; 13.84 and −12.55 at 53 cm⁻¹; 23.10 and 0.81 at 70 cm⁻¹; 7.19 and 3.84 at 81 cm⁻¹; 18.20 and −26.68 at 96 cm⁻¹; 6.11 and 0.98 at 102 cm⁻¹; 5.60 and 2.23 at 104 cm⁻¹; 9.17 and 4.59 at 105 cm⁻¹; 5.61 and −9.28 at 108 cm⁻¹; 5.73 and 2.75 at 111 cm⁻¹; 3.88 and 1.33 at 118 cm⁻¹; 3.74 and 1.54 at 120 cm⁻¹; 2.68 and −0.66 at 125 cm⁻¹; 1.67 and 0.23 at 131 cm⁻¹; 3.95 and 2.23 at 132 cm⁻¹; 3.62 and 1.33 at 140 cm⁻¹; 8.21 and 3.07 at 142 cm⁻¹; 1.74 and 0.30 at 145 cm⁻¹; 5.31 and 0.98 at 150 cm⁻¹; 1.61 and 0.43 at 160 cm⁻¹; 5.20 and −2.65 at 163 cm⁻¹; 9.04 and −5.84 at 169 cm⁻¹; 1.89 and 0.90 at 170 cm⁻¹; 4.41 and −2.59 at 181 cm⁻¹; 3.29 and 0.64 at 183 cm⁻¹; 3.06 and 0.83 at 196 cm⁻¹; 4.49 and 1.34 at 216 cm⁻¹; 4.88 and 2.02 at 232 cm⁻¹; 3.74 and 2.18 at 256 cm⁻¹; 5.99 and 2.99 at 261 cm⁻¹; 6.28 and 2.23 at 286 cm⁻¹; 6.56 and 2.34 at 289 cm⁻¹; 5.11 and 2.53 at 293 cm⁻¹; −1.61 and −0.49 at 335 cm⁻¹; −1.77 and −0.37 at 336 cm⁻¹; −2.03 and −0.65 at 344 cm⁻¹; −0.40 and 0.35 at 347 cm⁻¹; −1.65 and −0.43 at 351 cm⁻¹; 0.00 and 0.63 at 352 cm⁻¹; −1.50 and −0.44 at 357 cm⁻¹; −1.52 and −0.28 at 360 cm⁻¹; −1.49 and −0.88 at 362 cm⁻¹; −1.03 and −0.37 at 364 cm⁻¹; −0.76 and 0.38 at 423 cm⁻¹; −0.48 and 0.31 at 431 cm⁻¹; 2.68 and 1.04 at 499 cm⁻¹; 0.73 and 1.48 at 503 cm⁻¹; 3.11 and 1.14 at 505 cm⁻¹; 0.71 and 1.37 at 506 cm⁻¹; 2.75 and 1.18 at 542 cm⁻¹; 2.64 and 0.78 at 566 cm⁻¹; 3.21 and 1.22 at 584 cm⁻¹; 3.18 and 1.00 at 595 cm⁻¹; 2.10 and 1.20 at 612 cm⁻¹. Any other figure for such a line is the mean of the two sides', and counts as no value.", "If it's really a metal, free electrons largely hide the infrared lines.", "The lowest frequency is too near zero to tell whether the crystal would distort, since for such a vibration a real one under 20 cm⁻¹ can't be told from an imaginary one.", "Its harmonic spectrum, by frozen waves, has a mode of 70i cm⁻¹ at q = (1/2, 1/2, 0), so the crystal may distort at 0 K, and all of this is for the undistorted structure. r²SCAN can invent an imaginary mode in a magnetic metal: in our test it gave a stable ferromagnet (hcp Co) a large one, in two programs.", "The remaining notes are on the crystal's structure and ground state.", "The crystal lies 36 meV per atom above another structure of this formula, one built by analogy with a form of CaIrO₃, in space group Cmcm.", "The ground state leaves out spin–orbit coupling, which is strong on Ir, and can change or remove the moments, and with them the order and any gap.", "A further run with spin–orbit coupling ended with markedly other moments than the ground state's, which may or may not be the coupling's doing."]}, "run_times": {"this_property": ["r²SCAN relaxation in a fixed cell, 9 runs (30 atoms, 252 k-points, spin-polarised): from 2.1 min (4 steps) to 4.2 min (8 steps) on 16 vCPUs (AMD EPYC), summing to 26 min.", "r²SCAN finite-difference Γ-point phonons with their ground state, 3 runs (30 atoms, 252 k-points, spin-polarised): 4.9 to 6.4 h each on 16 vCPUs (Intel Xeon), summing to 17 h.", "Together these used 282 vCPU-hours."]}}